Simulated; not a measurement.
{"material": "amorphous SiO₂/largely crystalline HfO₂ with an oxide layer of 50% B and 50% Sc", "family": "dipole layers between amorphous silica and largely crystalline hafnia", "design": {"dopant": "B", "codopant": "Sc", "share": 50}, "added_cations_1e14_per_cm2": {"B": 3.63, "Sc": 3.63}, "method": "Learned potentials made this structure. NEP89 quenched the two films, and PET-MAD relaxed them, and then, with every mass set to 25 u, melted the middle of the stack at 5000 K, held it at 3200 K for 4.5 ps, cooled it to 1400 K in 9 ps and then to 100 K, and relaxed it. r²SCAN at 500 eV (PAW, Γ point, dipole correction) then relaxed it for up to 12 steps, towards 0.12 eV/Å. Atoms tagged 0 stayed where the potentials put them, and those tagged 2 moved as one body. The undoped stacks' and crystalline oxides' values were calculated beforehand in the DFT code, with the same PAW files. A threshold shift is the vacuum step of a blank, which is the same stack with a layer of HfO₂, less this stack's.", "check_against_measurements": "This method missed its check: for six elements, differences between mean shifts were 0.32 V off, where 0.25 was allowed and predicting no change gives 0.44. That supports a large change's direction, and not its size. The other quantities are unchecked. No measured shift was compared for B. Measured with Sc alone, in other stacks: −0.05 V for a whole film of its oxide, with fixed charge taken out (Adachi et al., ECS Transactions 11(4), 157, 2007).", "limits": "There is no silicon channel, gate metal or fixed charge, and the layer was put at the interface by hand. The potentials have no explicit long-range electrostatics. PET-MAD's energies favour large dipoles more than r²SCAN's do, so it probably exaggerates differences between layers. The slab's free faces can set its gap. The melt's height is fixed by an assumed volume for each oxide, which the added thickness mostly repeats.", "note": "This is one small glass. Its step scatters from glass to glass by 0.6 to 1.2 V, depending on the layer, so only the mean of many is a prediction. A state's shares are as the DFT code divides it among the atoms, and another division would give other shares.", "zero_of_the_shifts": "The blank only adds HfO₂ to HfO₂, which should shift nothing, yet its vacuum step lies 0.26 ± 0.05 V from that of the stack with no layer, for an unknown cause. So the zero of these shifts is unsure by about that much, and those from the blank were mostly more negative than the measured ones. This layer's mean shift is negative from the blank and positive from the stack with no layer, so the calculation doesn't show which way it moves a threshold.", "threshold_shift_of_all_cells_V": {"mean": -0.208, "standard_error": 0.075, "cells": 126, "mean_from_the_stack_with_no_layer": 0.061}, "r2SCAN": {"vacuum_step_hafnia_less_silica_eV": -1.24, "slab_gap_eV": 3.978, "highest_filled_state_shares": {"Si": 0.01, "O": 0.93, "Hf": 0.03, "Sc": 0.03, "B": 0.0}, "lowest_empty_state_shares": {"Si": 0.0, "O": 0.28, "Hf": 0.18, "Sc": 0.53, "B": 0.0}, "threshold_shift_V": -0.133, "largest_force_left_eV_per_angstrom": 0.119, "dopants": {"B": {"effective_coordination_number": 2.96, "oxygen_bond_angstrom": 1.372, "share_of_its_oxygens_on_Si": 0.36, "share_of_its_oxygens_on_Hf": 0.55}, "Sc": {"effective_coordination_number": 4.12, "oxygen_bond_angstrom": 2.026, "share_of_its_oxygens_on_Si": 0.42, "share_of_its_oxygens_on_Hf": 0.79}}, "Si_O_Si_bridges": 40, "oxygens_on_one_Si": 16, "O_O_bonds": 0}, "structure_from_the_learned_potentials": {"cell_angstrom": [10.5, 10.5, 29.0], "elements": "Si Si Si O Si O Si O O O O Si Si Si Si O O Si O Si Si O O Si O Si O O Si O O Si O Si O Si Si O Si Si Si O O O O O O O O Si O O O O Si O O O O O O O O O O O O O O O O O O Hf Hf O O O O O O O O O Hf O O O O O O O O Hf O O O Hf O Hf O O Hf O Hf Hf Hf O O O Hf O O Hf Hf O O Hf O O Hf Hf O O O Hf Hf O O Hf Hf O Hf O O O O Hf Hf O O Hf O O O O O O O O Sc B O Sc O O Sc O B B O O Sc B", "tags": "10111100011101110101110110100110100001000111000001010100100100000101011121111211211122212221211122121122112222222211222211212111121121211212122111111111111111111111", "positions_angstrom": [[2.952, 6.688, 11.709], [4.583, 10.281, 6.416], [5.741, 5.927, 11.439], [9.043, 10.398, 12.484], [7.47, 8.336, 16.163], [8.285, 3.877, 10.399], [7.96, 3.932, 8.802], [3.571, 0.845, 5.658], [2.392, 4.998, 7.92], [1.153, 3.072, 13.085], [5.934, 6.72, 10.022], [7.276, 2.481, 14.882], [2.43, 1.911, 6.175], [4.108, 0.402, 11.482], [4.499, 3.09, 10.738], [3.126, 0.629, 10.199], [4.439, 0.126, 8.019], [1.648, 4.002, 11.823], [9.932, 1.533, 7.675], [9.356, 4.735, 11.288], [8.927, 9.865, 10.94], [4.471, 6.581, 12.214], [4.771, 2.489, 9.197], [2.555, 9.157, 13.499], [5.38, 4.37, 11.058], [3.667, 1.329, 8.821], [3.05, 6.522, 10.089], [2.744, 3.464, 5.747], [8.448, 7.494, 6.973], [0.068, 7.964, 15.704], [3.252, 0.072, 12.847], [3.612, 7.319, 6.703], [2.051, 5.493, 12.345], [7.721, 10.218, 6.235], [0.664, 5.128, 6.054], [2.115, 6.365, 8.752], [6.062, 6.389, 8.442], [6.671, 10.344, 12.798], [2.249, 4.91, 6.296], [8.604, 1.15, 8.528], [9.87, 1.815, 6.071], [2.9, 3.391, 10.976], [9.994, 8.722, 10.572], [9.107, 6.271, 10.724], [9.361, 3.34, 5.733], [0.924, 1.578, 5.606], [7.606, 2.42, 8.343], [9.434, 7.773, 8.251], [8.337, 8.736, 5.933], [9.869, 7.316, 9.745], [4.711, 6.505, 7.582], [4.897, 1.804, 11.677], [7.852, 10.403, 7.847], [7.409, 9.264, 10.797], [9.651, 4.77, 6.477], [9.295, 4.494, 8.05], [0.696, 6.502, 9.43], [6.132, 10.405, 5.89], [3.072, 6.178, 5.647], [9.251, 4.559, 12.92], [4.128, 8.732, 6.117], [7.008, 7.414, 7.667], [8.808, 6.131, 6.143], [6.715, 4.896, 8.431], [2.352, 7.602, 7.713], [1.235, 9.912, 14.046], [8.712, 0.802, 5.491], [2.359, 8.1, 12.289], [2.51, 1.845, 7.802], [9.038, 0.696, 10.015], [6.945, 6.011, 12.473], [0.336, 4.164, 10.887], [8.709, 1.671, 23.435], [4.883, 0.032, 16.234], [4.017, 7.396, 16.284], [9.856, 8.636, 19.801], [5.027, 6.775, 18.046], [8.679, 3.422, 21.481], [7.467, 2.246, 18.989], [10.41, 3.305, 17.794], [1.025, 8.657, 23.509], [2.094, 8.861, 19.526], [4.868, 5.224, 19.747], [9.869, 5.198, 19.671], [4.834, 5.159, 21.965], [8.713, 8.663, 23.445], [8.676, 10.41, 21.489], [10.186, 5.615, 15.252], [5.954, 3.412, 21.669], [3.464, 1.664, 23.447], [8.682, 6.921, 21.479], [4.701, 8.604, 19.934], [0.709, 6.916, 21.68], [10.276, 9.917, 15.502], [2.461, 6.588, 17.416], [4.878, 3.458, 17.378], [3.465, 8.654, 23.435], [7.423, 6.912, 23.061], [10.094, 1.468, 19.879], [10.089, 5.167, 21.966], [8.583, 3.271, 15.452], [7.985, 1.599, 13.702], [7.418, 3.417, 23.061], [3.43, 6.893, 21.487], [4.546, 3.816, 15.413], [0.538, 10.238, 19.316], [10.089, 8.662, 21.978], [3.424, 10.416, 21.49], [3.425, 3.404, 21.481], [3.463, 5.15, 23.441], [10.09, 1.665, 21.973], [1.022, 1.665, 23.503], [1.02, 5.165, 23.499], [7.421, 10.414, 23.069], [1.047, 5.066, 18.18], [4.337, 5.739, 15.297], [0.702, 3.415, 21.683], [2.174, 10.41, 23.078], [6.274, 8.66, 23.493], [0.703, 10.412, 21.695], [4.132, 3.374, 19.143], [1.387, 2.005, 17.134], [6.268, 5.163, 23.49], [3.475, 8.651, 14.715], [8.71, 5.171, 23.432], [8.817, 6.986, 19.09], [3.756, 10.211, 19.183], [2.378, 3.449, 18.339], [4.8, 1.561, 19.876], [2.173, 6.907, 23.072], [10.45, 3.672, 14.722], [0.221, 0.045, 17.361], [4.833, 1.664, 21.971], [5.854, 8.712, 15.964], [6.271, 1.67, 23.494], [6.162, 1.532, 15.602], [7.082, 5.922, 19.072], [4.841, 8.658, 21.968], [3.184, 7.149, 19.336], [5.948, 10.414, 21.684], [2.17, 0.932, 18.828], [2.173, 3.411, 23.07], [5.955, 6.909, 21.67], [2.017, 5.619, 19.757], [7.921, 8.213, 17.735], [6.394, 3.84, 14.503], [3.635, 9.223, 17.38], [0.35, 1.565, 15.274], [5.573, 0.157, 18.055], [7.683, 6.94, 15.386], [7.761, 5.451, 14.13], [7.892, 0.436, 13.035], [10.071, 6.447, 17.473], [2.272, 1.62, 14.177], [3.711, 2.851, 13.976], [3.109, 1.13, 16.051], [9.116, 3.183, 19.345], [8.327, 9.59, 15.496], [10.242, 6.708, 16.084], [5.763, 5.999, 18.9], [5.104, 9.656, 11.198], [1.668, 3.64, 15.827], [6.81, 0.65, 19.531], [6.406, 9.702, 11.601]]}, "structure_after_r2SCAN": {"cell_angstrom": [10.5, 10.5, 29.0], "elements": "Si Si Si O Si O Si O O O O Si Si Si Si O O Si O Si Si O O Si O Si O O Si O O Si O Si O Si Si O Si Si Si O O O O O O O O Si O O O O Si O O O O O O O O O O O O O O O O O O Hf Hf O O O O O O O O O Hf O O O O O O O O Hf O O O Hf O Hf O O Hf O Hf Hf Hf O O O Hf O O Hf Hf O O Hf O O Hf Hf O O O Hf Hf O O Hf Hf O Hf O O O O Hf Hf O O Hf O O O O O O O O Sc B O Sc O O Sc O B B O O Sc B", "tags": "10111100011101110101110110100110100001000111000001010100100100000101011121111211211122212221211122121122112222222211222211212111121121211212122111111111111111111111", "positions_angstrom": [[2.973, 6.684, 11.653], [4.583, 10.281, 6.416], [5.722, 5.945, 11.402], [9.059, 10.38, 12.488], [7.504, 8.288, 15.958], [8.272, 3.915, 10.404], [7.96, 3.932, 8.802], [3.571, 0.845, 5.658], [2.392, 4.998, 7.92], [1.077, 3.12, 12.989], [5.939, 6.749, 10.005], [7.131, 2.502, 14.68], [2.43, 1.911, 6.175], [4.207, 0.391, 11.381], [4.49, 3.089, 10.728], [3.135, 0.612, 10.177], [4.439, 0.126, 8.019], [1.635, 4.022, 11.745], [9.932, 1.533, 7.675], [9.346, 4.789, 11.276], [8.98, 9.872, 10.927], [4.486, 6.659, 12.175], [4.771, 2.489, 9.197], [2.578, 9.196, 13.305], [5.318, 4.403, 11.036], [3.667, 1.329, 8.821], [3.092, 6.483, 10.047], [2.744, 3.464, 5.747], [8.448, 7.494, 6.973], [0.159, 8.021, 15.356], [3.344, 0.063, 12.716], [3.612, 7.319, 6.703], [2.102, 5.48, 12.297], [7.721, 10.218, 6.235], [0.664, 5.128, 6.054], [2.115, 6.365, 8.752], [6.062, 6.389, 8.442], [6.674, 10.294, 12.729], [2.249, 4.91, 6.296], [8.604, 1.15, 8.528], [9.87, 1.815, 6.071], [2.871, 3.347, 10.92], [10.07, 8.759, 10.55], [9.106, 6.323, 10.719], [9.361, 3.34, 5.733], [0.924, 1.578, 5.606], [7.606, 2.42, 8.343], [9.434, 7.773, 8.251], [8.337, 8.736, 5.933], [9.889, 7.348, 9.742], [4.711, 6.505, 7.582], [5.006, 1.778, 11.571], [7.852, 10.403, 7.847], [7.489, 9.224, 10.754], [9.651, 4.77, 6.477], [9.295, 4.494, 8.05], [0.714, 6.53, 9.449], [6.132, 10.405, 5.89], [3.072, 6.178, 5.647], [9.256, 4.623, 12.914], [4.128, 8.732, 6.117], [7.008, 7.414, 7.667], [8.808, 6.131, 6.143], [6.715, 4.896, 8.431], [2.352, 7.602, 7.713], [1.254, 9.978, 13.778], [8.712, 0.802, 5.491], [2.33, 8.098, 12.156], [2.51, 1.845, 7.802], [9.043, 0.718, 10.022], [6.943, 6.001, 12.406], [0.321, 4.234, 10.826], [8.873, 1.64, 23.033], [4.847, -0.084, 15.81], [4.085, 7.339, 15.947], [9.975, 8.613, 19.442], [5.122, 6.664, 17.649], [8.843, 3.391, 21.078], [7.658, 2.117, 18.5], [10.427, 3.389, 17.143], [1.188, 8.626, 23.106], [2.213, 8.814, 19.225], [5.0, 5.137, 19.366], [10.004, 5.146, 19.281], [4.997, 5.128, 21.563], [8.876, 8.633, 23.042], [8.84, 10.38, 21.086], [10.639, 5.591, 15.245], [6.117, 3.382, 21.266], [3.627, 1.633, 23.045], [8.846, 6.89, 21.077], [4.863, 8.556, 19.54], [0.873, 6.885, 21.277], [10.256, 9.958, 15.18], [2.509, 6.562, 17.069], [4.713, 3.429, 17.052], [3.629, 8.624, 23.033], [7.587, 6.882, 22.659], [10.3, 1.506, 19.441], [10.253, 5.137, 21.564], [8.431, 3.391, 15.206], [7.934, 1.657, 13.517], [7.582, 3.386, 22.659], [3.594, 6.862, 21.085], [4.157, 3.803, 15.135], [0.666, 10.175, 18.971], [10.253, 8.632, 21.576], [3.588, 10.385, 21.088], [3.588, 3.373, 21.079], [3.627, 5.12, 23.039], [10.254, 1.634, 21.571], [1.186, 1.634, 23.101], [1.184, 5.134, 23.097], [7.584, 10.384, 22.667], [1.117, 5.103, 17.814], [4.223, 5.731, 14.886], [0.865, 3.384, 21.28], [2.338, 10.38, 22.676], [6.438, 8.63, 23.09], [0.866, 10.381, 21.293], [4.053, 3.346, 18.847], [1.481, 1.918, 16.864], [6.432, 5.133, 23.088], [3.552, 8.75, 14.503], [8.874, 5.141, 23.03], [8.869, 6.98, 18.789], [3.884, 10.17, 18.832], [2.233, 3.361, 18.144], [4.927, 1.561, 19.476], [2.336, 6.876, 22.67], [10.418, 3.675, 14.69], [0.302, -0.014, 17.037], [4.996, 1.634, 21.568], [5.901, 8.596, 15.644], [6.434, 1.639, 23.092], [6.152, 1.4, 15.345], [7.198, 5.811, 18.633], [5.005, 8.628, 21.566], [3.31, 7.128, 18.962], [6.112, 10.383, 21.282], [2.304, 0.868, 18.491], [2.337, 3.38, 22.667], [6.119, 6.878, 21.268], [2.198, 5.548, 19.375], [7.889, 8.289, 17.558], [6.185, 3.794, 14.334], [3.686, 9.101, 17.093], [0.311, 1.592, 15.05], [5.586, 0.103, 17.632], [7.829, 6.85, 15.299], [7.612, 5.327, 14.069], [7.87, 0.435, 12.967], [10.186, 6.645, 17.256], [2.214, 1.62, 13.906], [3.725, 2.726, 13.597], [3.08, 1.021, 15.75], [9.237, 3.144, 18.873], [8.333, 9.544, 15.271], [10.45, 6.798, 15.878], [5.87, 5.883, 18.495], [5.173, 9.632, 11.057], [2.009, 3.477, 15.508], [6.885, 0.563, 19.032], [6.456, 9.66, 11.515]]}, "run_times": ["melt and quench of 2 cells with the learned potential PET-MAD, 64 runs (164 atoms): 2,344 to 6,112 s each on 4 vCPUs (AMD EPYC, Intel Xeon).", "r²SCAN relaxation, 128 runs (164 atoms): 100 to 1,274 s each on 16 vCPUs (AMD EPYC, Intel Xeon).", "HSE06 single point, 4 runs (164 atoms): 484 to 896 s each on 16 vCPUs (AMD EPYC, Intel Xeon)."]}